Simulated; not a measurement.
{"formula": "LaIr2", "space_group": "Fd-3m", "property": "relaxed structure and ground state", "method": {"name": "HSEsol", "program": "dft", "in_general": "The crystal is relaxed with density functional theory in a plane-wave PAW code, using HSEsol, a hybrid of PBEsol with a quarter of exact exchange at short range, with spin. DFT starts from a learned potential's guess (PET-MAD or PET-OMat) where that lies near the starting structure, and from the starting structure too where the guess goes far. A few collinear magnetic orders are tried wherever a moment survives, and the relaxation keeps the starting symmetry unless such an order lowers it. All this is at 0 K, for perfectly ordered crystals, without zero-point energy, spin–orbit coupling, a Hubbard U or long-range dispersion forces. Here r²SCAN relaxes each crystal first and searches its magnetic orders. HSEsol then relaxes it again on a coarser k-mesh, and its energy is corrected to the usual mesh by the change that r²SCAN shows between the two. In HSE06, where we tested it, that leaves an error of about 2 meV per atom in an insulator, and up to 20 in a metal. Where both functionals give a crystal no moments and a gap of over 0.15 eV, and r²SCAN shows that the coarser mesh displaces its structure, that is corrected in the same way.", "caveats": ["HSEsol keeps HSE06's screening length, which HSE06's authors chose partly by its agreement with 13 solids' measured band gaps."]}, "notes": ["HSEsol began from r²SCAN's result, and ran on a coarser k-mesh. Its energy is corrected to the usual mesh by the change that r²SCAN shows between the two, which in a metal leaves it uncertain by 5 to 20 meV per atom."], "values": {"volume_Å3_per_atom": 18.37, "density_g_per_cm3": 15.77, "formation_energy_eV_per_atom": -0.782, "band_gap_eV": 0.0, "magnetic_order": "none"}, "structure": {"origin_choice": 2, "cell": {"a": 7.611}, "sites": [["La", "8a", 0.125, 0.125, 0.125], ["Ir", "16d", 0.5, 0.5, 0.5]], "relaxed_in": "HSEsol", "starting_structure": "a measured one from the Crystallography Open Database", "before_relaxation": {"space_group": "Fd-3m", "origin_choice": 2, "cell": {"a": 7.686}, "sites": [["La", "8a", 0.125, 0.125, 0.125], ["Ir", "16d", 0.5, 0.5, 0.5]]}}, "measured": ["Measured at an unlisted temperature: a = 7.686 Å (Compton and Matthias, Acta Crystallographica 12, 651, 1959; COD 2310884). The relaxed volume is 2.9% smaller."], "notes_on_the_results": {"notes": ["Relaxed LaIr₂: space group Fd-3m, 6 atoms in the primitive cell, 18.37 Å³ per atom, 15.77 g/cm³", "Neighbours: La has 12 Ir at 3.16 Å and 4 La at 3.30 Å. Ir has 6 Ir at 2.69 Å and 6 La at 3.16 Å [icosahedron].", "Formation energy: −0.782 eV per atom, from double hcp La (space group P6_3/mmc) and fcc Ir (space group Fm-3m).", "Magnetism: no moments. No lower state with moments came from a search in r²SCAN, or from a start with high spins in HSEsol.", "r²SCAN had relaxed the crystal to 19.04 Å³ per atom.", "Band gap (HSEsol): none, so it is a metal."]}, "run_times": {"this_calculation": ["r²SCAN single point, 7 runs (6 atoms): from 6 s (7×7×7 k-mesh, light settings) to 10 s (7×7×7 k-mesh, spin-polarised, light settings) on 4 vCPUs (AMD EPYC), summing to 57 s.", "r²SCAN relaxation (6 atoms, 7×7×7 k-mesh, 4 steps): 10 s on 4 vCPUs (AMD EPYC).", "HSEsol single point, 3 runs (6 atoms, 5×5×5 k-mesh): from 20 s to 40 s (spin-polarised) on 16 vCPUs, summing to 95 s.", "HSEsol relaxation (6 atoms, 5×5×5 k-mesh, 5 steps): 40 s on 16 vCPUs (AMD EPYC).", "Together these used 40 vCPU-minutes."]}}